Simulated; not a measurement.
{"formula": "Fe4Ni7Rh", "space_group": "P-1", "property": "electric field gradients and quadrupole couplings", "method": {"name": "r²SCAN", "program": "our DFT code", "known_error": "In our tests on 74 crystals, none a known magnet or with a U, 83 quadrupole couplings lay typically 10% from the measured ones, but small ones can be far off, and in four salts with nearly degenerate d orbitals Fe's Mössbauer splittings were mostly 1.6 to 3 times too large."}, "notes": ["The gradients are for atoms at rest. Vzz is the tensor's principal value of largest size. A coupling is the size of eQVzz/h, for the isotope's tabulated quadrupole moment Q (Stone, IAEA, INDC(NDS)-0833, 2021). A site's number counts its element's sites in the structure's order.", "The gradient at Ni1, Ni2, Ni3 and Ni4 is less sure than the known error says. In our repeats of gradients over 0.3 × 10²¹ V/m² that passed our other checks, our DFT code's and VASP's sizes differed by over a quarter at 17 of 48 sites of Ni and 12 of 44 of Ir, against 4% of all others.", "The gradients are those of the magnetic state, whose order, uneven filling of the orbitals or slight distortion can give a site a gradient or an asymmetry that the structure's symmetry forbids. Where it makes a site's atoms differ, the largest is given. An NQR line leaves out the hyperfine field of that order, which would split it.", "The remaining notes are on the crystal's structure and ground state.", "r²SCAN puts the magnetic metals Cr, Fe and Co too low in energy beside many of their compounds, so one that has been made can seem unstable, most of all where that element is among its competing phases.", "r²SCAN can give a metal moments that are too large, or that the real one lacks, and can choose the wrong order."], "caution": "Some of these results are doubtful; see the notes after them.", "values": {"sites": {"Fe1": {"Vzz_1e21_V_per_m2": -1.32, "asymmetry": 0.78}, "Fe2": {"Vzz_1e21_V_per_m2": 1.08, "asymmetry": 0.47}, "Ni1": {"Vzz_1e21_V_per_m2": -0.89, "asymmetry": 0.42, "Vzz_axis": "towards a neighbouring Rh", "isotope": "61Ni", "quadrupole_coupling_size_MHz": 3.47, "highest_NQR_line_MHz": 1.78}, "Ni2": {"Vzz_1e21_V_per_m2": -0.83, "asymmetry": 0.91, "Vzz_axis": "at 20° to its shortest bond (to Fe)", "isotope": "61Ni", "quadrupole_coupling_size_MHz": 3.24, "highest_NQR_line_MHz": 1.83}, "Ni3": {"Vzz_1e21_V_per_m2": 1.45, "asymmetry": 0.93, "Vzz_axis": "along a (towards a neighbouring Ni)", "isotope": "61Ni", "quadrupole_coupling_size_MHz": 5.69, "highest_NQR_line_MHz": 3.23}, "Ni4": {"Vzz_1e21_V_per_m2": -1.28, "asymmetry": 0.85, "Vzz_axis": "towards a neighbouring Ni", "isotope": "61Ni", "quadrupole_coupling_size_MHz": 5.0, "highest_NQR_line_MHz": 2.79}, "Rh": {"Vzz_1e21_V_per_m2": -1.69, "asymmetry": 0.95}}}, "structure": {"cell": {"a": 5.042, "b": 5.62, "c": 5.676, "alpha": 95.87, "beta": 116.74, "gamma": 102.89}, "sites": [["Fe", "2i", 0.0122, 0.3224, 0.3493], ["Fe", "2i", 0.2632, 0.6695, 0.1819], ["Ni", "1a", 0, 0, 0], ["Ni", "2i", 0.2443, 0.3409, 0.8378], ["Ni", "2i", 0.2464, 0.998, 0.4919], ["Ni", "2i", 0.4974, 0.6639, 0.6669], ["Rh", "1d", 0.5, 0, 0]], "relaxed_in": "r²SCAN", "starting_structure": "a calculated one from the Alexandria database"}, "ground_state": {"method": "r²SCAN", "program": "our DFT code", "energy_above_hull_meV_per_atom": 65, "magnetic_order": "ferromagnetic"}, "notes_on_the_results": {"notes": ["At Ni1, a coarser mesh of k-points changes the gradient by 9%.", "By Löwdin's projections, Ni1's d orbitals hold 8.80 electrons, and dxy + dx²−y² − (dxz + dyz)/2 − dz² is +0.03, with z along the axis of Vzz; Ni3's d orbitals hold 8.83 electrons, and dxy + dx²−y² − (dxz + dyz)/2 − dz² is +0.03, with z along the axis of Vzz; Ni4's d orbitals hold 8.81 electrons, and dxy + dx²−y² − (dxz + dyz)/2 − dz² is 0.00, with z along the axis of Vzz. These counts move charge from anions to cations, so they compare only between sites with like neighbours, and to about 0.03 electron. A positive imbalance makes Vzz more positive, but uneven p orbitals, which aren't counted, often outweigh it.", "At Fe1, Fe2 and Rh, a coarser mesh of k-points may change the gradient by up to a quarter, or by 0.04 × 10²¹ V/m² where it is small.", "Where the asymmetry is near 1, Vzz's sign and axis say little."]}, "run_times": {"this_property": ["Our DFT code, r²SCAN single point with electric field gradients, 2 runs (12 atoms, spin-polarised): 2.7 min (720 k-points) and 3.8 min (1,540 k-points) on 16 vCPUs (AMD EPYC).", "Our DFT code, r²SCAN single point (12 atoms, 720 k-points, spin-polarised): 3.2 min on 16 vCPUs (AMD EPYC).", "Together these used 2.6 vCPU-hours."]}}